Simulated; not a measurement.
{"formula": "Sr2YSbO6", "space_group": "P2_1/c", "property": "point defect", "of": {"defect": "Sr on Y's site"}, "method": {"name": "HSE06 supercell at one k-point, with the atoms held where r²SCAN left them after a search in PBEsol, and corrected for its size", "program": "VASP 6.6.1, with our DFT code for the band gap and the permittivities, and pydefect 0.10.1 for the correction", "known_error": "This sort of defect wasn't checked systematically, but donors' levels deeper than 0.1 eV were 0.3 eV from measured ones on average, and anion vacancies' 0.5 eV; it binds localised holes less deeply than our study in r²SCAN, by up to 2 eV in the widest gaps."}, "notes": ["Charges from +3 to −1 were calculated, in a supercell of 80 atoms whose images lie 11.6 Å apart. There, at one mean-value k-point, away from Γ, VASP relaxed 16 defect structures with PBEsol, and then, with r²SCAN, the best at each charge that the defect held. A relaxation stops, often at its first step in the second functional, once it is predicted to gain under 4 meV more in the first or 8 meV in the second, and that gain is counted. One that runs out of steps may have up to 50 meV left. The size correction (after Kumagai and Oba) uses a static permittivity of 15.4 to 17.5 by axis.", "VASP then ran HSE06 on three of the defect's structures and on the perfect cell, with the atoms held. Those are the states that were stable in r²SCAN or might become so, and the hybrid hasn't tested any other charge. The valence-band top is the perfect cell's highest level, moved by r²SCAN's step from its k-point to the true top, and the gap of 5.8 eV is HSE06's by our DFT code. These values leave out spin–orbit coupling, which hardly changes the ground state's gap.", "This Sr has no valence electron left to give once the defect's charge is −1, so at +1 the further holes are on the host's atoms. Only the nearest neighbours are listed, so longer bonds may be left out.", "The remaining notes are on the crystal's structure and ground state.", "The gap in r²SCAN is typically 20 to 30% too narrow, by our tests."], "caution": "Some of these results are doubtful; see the notes after them.", "structure": {"cell": {"a": 5.814, "b": 5.865, "c": 10.07, "beta": 125.03}, "sites": [["Sr", "4e", 0.2583, 0.0328, 0.7505], ["Y", "2a", 0, 0, 0], ["Sb", "2d", 0.5, 0, 0.5], ["O", "4e", 0.1893, 0.0201, 0.2651], ["O", "4e", 0.2683, 0.7008, 0.039], ["O", "4e", 0.3438, 0.228, 0.0414]], "relaxed_in": "r²SCAN", "starting_structure": "a calculated one from the Materials Project"}, "values": {"host_band_gap_eV": 5.77, "stable_charges": [1, 0, -1], "transition_levels": [{"charges": "+1/0", "above_valence_band_eV": 0.71, "below_conduction_band_eV": 5.07}, {"charges": "0/-1", "above_valence_band_eV": 0.71, "below_conduction_band_eV": 5.06}]}, "ground_state": {"method": "r²SCAN", "program": "our DFT code", "energy_above_hull_meV_per_atom": 0, "magnetic_order": "none"}, "notes_on_the_results": {"notes": ["As the Fermi level rises through the gap, the defect's charge goes from +1 to 0, then −1. (+1/0) lies 0.71 eV above the valence-band top and 5.07 eV below the conduction-band bottom. (0/−1) lies 0.71 eV above the valence-band top and 5.06 eV below the conduction-band bottom.", "Counting from the valence-band top, the study from r²SCAN's energies, in the same gap, has (+1/0) unsettled at 0.08 eV; (0/−1) at 1.16 eV. That study's energy at a charge of 0 isn't plain r²SCAN's, whose self-interaction tends to spread a carrier. The trapped hole's energy is taken from its orbital, as calculated in the same structure without that carrier.", "At a charge of −1, it has 6 O at 2.36 Å, where Y had 6 O at 2.23 Å. At a charge of 0, with one unpaired electron and 90% of the atoms' spin on two O, it has 6 O at 2.35 to 2.45 Å, where Y had 6 O at 2.23 Å. At a charge of +1, it has 6 O at 2.27 to 2.39 Å, where Y had 6 O at 2.23 Å, and one O atom has moved 1.5 Å off its site, and two O have formed a bond of 1.52 Å.", "At a charge of +1, HSE06 leaves a force of 1.2 eV/Å, net of any in the perfect cell, on an atom, so that state might gain up to some tenths of an eV by relaxing. With self-interaction taken out, the study in r²SCAN traps a hole 1.16 eV from the valence-band top, at a charge of 0. Methods can differ by half an eV or more on such a carrier, even on one structure.", "The charge 0 is stable by only 0.01 eV, which is within this method's error, so it may not be stable at all. In the study in r²SCAN, the last hole at a charge of +1 is bound hardly more deeply, if at all, than one that traps itself in the perfect crystal, which gains 0.66 eV with its self-interaction avoided. So it may belong or pass to the host, and that charge may not be stable. HSE06 often makes so wide a gap too narrow, by a few tenths of an eV or, in the widest, by over 2 eV, so levels may lie further from one edge or both than is given, and one just inside the true gap may be missed.", "The remaining notes are on the crystal's structure and ground state.", "Learned potentials relaxed some other structures of this formula and put them higher, and DFT didn't calculate them, so one may still be lower."]}, "run_times": {"this_property": ["Our DFT code, r²SCAN single point (20 atoms, 36 k-points): 12 s on 4 vCPUs (AMD EPYC).", "Our DFT code, HSE06 single point with band energies (20 atoms, 24 k-points, bands at 4 k-points): 97 s on 16 vCPUs (AMD EPYC).", "Our DFT code, r²SCAN single point with band energies (20 atoms, 64 k-points, bands at 4 k-points): 16 s on 4 vCPUs (AMD EPYC).", "Our DFT code, r²SCAN DFPT Γ-point phonons, permittivity and Born charges with their ground state (20 atoms, 36 k-points, further k-points of its own for the field's response): 40 s on 16 vCPUs (AMD EPYC).", "pydefect, finite-size charge corrections, 22 runs: 2 to 3 s each on 4 vCPUs, summing to 58 s.", "Its runs, timed or not, include those on the perfect crystal, and the semilocal search for the defect's structures."]}}